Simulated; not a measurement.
{"material": "ReB₂ on F-terminated diamond(111)", "family": "contacts to diamond", "design": {"semiconductor": "diamond", "face": "(111)", "contact": "ReB2", "termination": "F"}, "name": "ReB₂ on F-terminated diamond(111)", "semiconductor": "diamond", "semiconductor_face": "(111)", "contact": "ReB2", "contact_structure": "relaxed from COD 2310090", "contact_space_group": "P6_3/mmc", "spin": "none, so any magnetic order is left out", "terminating_element": "F", "segregated_element": null, "method": "Periodic cells of alternating semiconductor and contact, each with two interfaces and its own orientation of the contact, which takes the strain. The learned potential PET-MAD chose each cell's endings and arrangement. Our DFT code then relaxed all but the semiconductor's middle in r²SCAN (PAW, 480 eV). A barrier joins r²SCAN's Fermi level to the bulk's HSE06 band edges through the electrostatic potential in that middle, with spin–orbit coupling in the valence edge. It and the interface energy are means of the cell's two interfaces. The interface energy is against the bulk semiconductor and the strained contact, whose strain energy is the learned potential's, at the chemical potentials given, which are in the middle of any range that is left free, and against the pure element for any added atoms. That with no reservoir has each cell at the potentials that favour it least, of those that the two crystals allow. A relaxation has settled once its forces are under 0.12 eV/Å and the next step promises under 0.03 eV, or once they are under 0.35 eV/Å and two steps have gained under 0.03 eV.", "check_against_measurements": {"summary": "This method failed its comparison with measurements on such contacts. Against published hole barriers of 38 contacts on bare or terminated diamond, it was 0.62 eV off (root mean square), and 0.31 eV too high on average. The difference between two contacts or terminations was 0.66 eV off, which ties with the 0.67 eV of predicting none. Compounds and interface energies are unchecked. That comparison came before terminated faces were made to keep their order, and a rerun of most of those cases was no better. The calculated gap is 5.30 eV, against a measured 5.47 (as quoted by Baumann and Nemanich, Journal of Applied Physics 83, 2072, 1998). So these values are this method's, and aren't known to be a real contact's.", "properties": {}}, "notes": ["with one cell, the barrier is that of the arrangement found, and another search could give a different one", "the interface energy includes the added atoms' binding, against their own gas or crystal, so it can be negative", "every interface is clean and at 0 K; the search lets the outer 3 to 4 Å of each crystal mix, which for a reactive metal can take up most or all of the contact, as that may be only 11 Å thick", "the search is short and can miss the lowest arrangement, and the barriers have no image lowering or band bending", "the k-mesh is shifted to leave out the zone's centre, so states at a band's very edge aren't sampled; a negative barrier means that the Fermi level lies in the band, and its size is rough", "VASP supplied the band edges' small steps from the k-mesh to the true extrema, and the spin–orbit shift", "each face has one terminating atom for each of its outer atoms, and the search favoured arrangements that keep that layer on it under the contact"], "electron_barrier_eV": 0.74, "hole_barrier_eV": 4.55, "hse06_band_gap_eV": 5.3, "interface_energy_J_per_m2": -1.59, "interface_energy_with_no_reservoir_J_per_m2": -0.84, "values_are": "means over the cells", "cells_without_a_result": 0, "barrier_standard_error_eV": 0.23, "barrier_standard_error_is": "from the 0.23 eV by which such a contact's cells usually scatter", "chemical_potentials_against_the_elements_eV": {"C": 0.0, "Re": -0.69, "B": -0.34}, "cells": [{"contact_face": "(0001)", "contact_strains_percent": [0.1, 0.1], "area_angstrom2": 22.0, "formula": "C72B18F8Re12", "electron_barrier_eV": 0.74, "hole_barrier_eV": 4.55, "interface_energy_J_per_m2": -1.59, "k_mesh": [6, 6, 1], "largest_force_eV_per_angstrom": 0.261, "relaxation_settled": true, "thickest_mixed_layer_angstrom": 0.0, "contact_atoms": 30, "contact_atoms_over_3.6_angstrom_from_the_semiconductors": 30, "structure_from_the_learned_potential": {"lattice_angstrom": [[5.035, 0.0, 0.0], [-2.518, 4.361, 0.0], [-3.321, 1.403, 35.746]], "species": ["B", "B", "B", "B", "B", "B", "Re", "Re", "Re", "F", "F", "F", "F", "C", "C", "C", "C", "C", "C", "C", "C", "C", "C", "C", "C", "C", "C", "C", "C", "C", "C", "C", "C", "C", "C", "C", "C", "C", "C", "C", "C", "C", "C", "C", "C", "C", "C", "C", "C", "C", "C", "C", "C", "C", "C", "C", "C", "C", "C", "C", "C", "C", "C", "C", "C", "C", "C", "C", "C", "C", "C", "C", "C", "C", "C", "C", "C", "C", "C", "C", "C", "C", "C", "C", "C", "F", "F", "F", "F", "Re", "Re", "Re", "B", "B", "B", "B", "B", "B", "Re", "Re", "Re", "B", "B", "B", "B", "B", "B", "Re", "Re", "Re"], "cartesian_positions_angstrom": [[1.264, 0.749, -14.512], [1.264, 3.656, -14.511], [-1.253, 2.203, -14.51], [-0.413, 0.747, -13.784], [2.102, 2.2, -13.784], [-0.416, 3.656, -13.784], [1.262, 3.653, -12.398], [-1.255, 2.199, -12.398], [1.263, 0.745, -12.391], [1.253, 0.726, -9.861], [3.775, 0.726, -9.847], [-0.01, 2.913, -9.842], [2.512, 2.902, -9.843], [1.258, 0.727, -8.453], [-0.006, 2.908, -8.447], [2.514, 2.904, -8.448], [3.775, 0.728, -8.451], [2.517, 1.449, -7.964], [1.256, 3.634, -7.965], [-1.265, 3.634, -7.964], [-0.002, 1.452, -7.966], [1.26, 3.632, -6.416], [2.516, 1.451, -6.414], [0.001, 1.45, -6.414], [-1.26, 3.632, -6.414], [-0.0, 4.359, -5.906], [0.0, -0.002, -5.898], [3.776, 2.176, -5.906], [1.259, 2.179, -5.903], [0.0, -0.001, -4.358], [2.517, -0.0, -4.364], [-1.257, 2.18, -4.365], [1.261, 2.18, -4.362], [1.259, 0.726, -3.851], [0.001, 2.907, -3.851], [3.775, 0.727, -3.853], [2.521, 2.905, -3.851], [1.259, 0.727, -2.313], [0.0, 2.907, -2.313], [3.777, 0.727, -2.313], [2.518, 2.907, -2.313], [2.518, 1.454, -1.799], [1.259, 3.634, -1.799], [0.0, 1.454, -1.799], [-1.259, 3.634, -1.799], [2.518, 1.454, -0.257], [1.259, 3.634, -0.257], [0.0, 1.454, -0.257], [-1.259, 3.634, -0.257], [-1.259, 2.18, 0.257], [-2.518, 4.361, 0.257], [1.259, 2.18, 0.257], [0.0, 4.361, 0.257], [-1.259, 2.18, 1.799], [-2.518, 4.361, 1.799], [1.259, 2.18, 1.799], [0.0, 4.361, 1.799], [0.0, 2.907, 2.313], [1.259, 0.727, 2.313], [2.518, 2.907, 2.313], [3.777, 0.727, 2.313], [0.001, 2.908, 3.851], [1.26, 0.73, 3.851], [2.52, 2.908, 3.852], [3.778, 0.731, 3.852], [1.26, 3.636, 4.361], [2.518, 1.455, 4.366], [0.002, 1.456, 4.365], [-1.258, 3.637, 4.363], [2.52, 1.455, 5.908], [1.262, 3.637, 5.902], [-0.001, 1.457, 5.906], [-1.257, 3.639, 5.906], [5.036, 0.004, 6.416], [-1.258, 2.184, 6.417], [1.259, 2.183, 6.414], [2.522, 0.001, 6.421], [-1.257, 2.183, 7.969], [1.262, 2.183, 7.962], [0.004, 0.004, 7.966], [0.002, 4.367, 7.971], [2.519, 2.912, 8.448], [3.782, 0.729, 8.451], [0.004, 2.91, 8.445], [1.261, 0.732, 8.454], [1.256, 0.735, 9.855], [2.517, 2.909, 9.847], [0.003, 2.909, 9.843], [3.783, 0.727, 9.862], [3.816, 0.701, 12.356], [-1.216, 3.606, 12.362], [1.302, 2.154, 12.362], [0.46, 0.701, 13.751], [0.463, 3.61, 13.752], [2.981, 2.153, 13.753], [-1.217, 3.608, 14.474], [1.301, 2.154, 14.475], [3.819, 0.7, 14.478], [0.461, 3.608, 15.983], [0.46, 0.7, 15.983], [2.979, 2.154, 15.983], [1.298, 2.154, 17.497], [-1.22, 3.608, 17.497], [3.816, 0.7, 17.497], [0.46, 3.606, 18.214], [0.46, 0.699, 18.214], [2.978, 2.153, 18.214], [1.3, 2.152, 19.732], [-1.218, 3.606, 19.731], [3.817, 0.699, 19.732]]}, "structure_relaxed_in_r2scan": {"lattice_angstrom": [[5.035, 0.0, 0.0], [-2.518, 4.361, 0.0], [-3.319, 1.378, 37.459]], "species": ["B", "B", "B", "B", "B", "B", "Re", "Re", "Re", "F", "F", "F", "F", "C", "C", "C", "C", "C", "C", "C", "C", "C", "C", "C", "C", "C", "C", "C", "C", "C", "C", "C", "C", "C", "C", "C", "C", "C", "C", "C", "C", "C", "C", "C", "C", "C", "C", "C", "C", "C", "C", "C", "C", "C", "C", "C", "C", "C", "C", "C", "C", "C", "C", "C", "C", "C", "C", "C", "C", "C", "C", "C", "C", "C", "C", "C", "C", "C", "C", "C", "C", "C", "C", "C", "C", "F", "F", "F", "F", "Re", "Re", "Re", "B", "B", "B", "B", "B", "B", "Re", "Re", "Re", "B", "B", "B", "B", "B", "B", "Re", "Re", "Re"], "cartesian_positions_angstrom": [[1.266, 0.774, -15.427], [1.266, 3.681, -15.427], [-1.252, 2.228, -15.427], [-0.412, 0.775, -14.704], [2.106, 2.228, -14.704], [-0.412, 3.682, -14.704], [1.265, 3.68, -13.307], [-1.253, 2.226, -13.307], [1.265, 0.773, -13.307], [1.267, 0.724, -9.831], [3.776, 0.724, -9.824], [0.006, 2.9, -9.832], [2.518, 2.918, -9.827], [1.26, 0.728, -8.472], [0.003, 2.91, -8.471], [2.52, 2.903, -8.463], [3.779, 0.728, -8.462], [2.518, 1.45, -7.961], [1.263, 3.634, -7.966], [-1.257, 3.635, -7.967], [0.005, 1.458, -7.963], [1.262, 3.632, -6.419], [2.521, 1.456, -6.416], [0.002, 1.451, -6.418], [-1.254, 3.633, -6.421], [0.003, 4.361, -5.909], [0.004, -0.003, -5.906], [3.781, 2.182, -5.904], [1.259, 2.179, -5.906], [0.002, 0.001, -4.364], [2.52, 0.0, -4.368], [-1.255, 2.182, -4.361], [1.261, 2.182, -4.366], [1.262, 0.729, -3.852], [0.004, 2.909, -3.852], [3.778, 0.727, -3.853], [2.52, 2.908, -3.853], [1.259, 0.727, -2.313], [0.0, 2.907, -2.313], [3.777, 0.727, -2.313], [2.518, 2.907, -2.313], [2.518, 1.454, -1.799], [1.259, 3.634, -1.799], [0.0, 1.454, -1.799], [-1.259, 3.634, -1.799], [2.518, 1.454, -0.257], [1.259, 3.634, -0.257], [0.0, 1.454, -0.257], [-1.259, 3.634, -0.257], [-1.259, 2.18, 0.257], [-2.518, 4.361, 0.257], [1.259, 2.18, 0.257], [0.0, 4.361, 0.257], [-1.259, 2.18, 1.799], [-2.518, 4.361, 1.799], [1.259, 2.18, 1.799], [0.0, 4.361, 1.799], [0.0, 2.907, 2.313], [1.259, 0.727, 2.313], [2.518, 2.907, 2.313], [3.777, 0.727, 2.313], [-0.002, 2.904, 3.846], [1.256, 0.726, 3.845], [2.512, 2.906, 3.847], [3.774, 0.728, 3.848], [1.254, 3.635, 4.36], [2.514, 1.453, 4.357], [-0.001, 1.452, 4.36], [-1.262, 3.632, 4.356], [2.515, 1.456, 5.897], [1.257, 3.635, 5.902], [-0.003, 1.454, 5.901], [-1.261, 3.634, 5.896], [5.036, -0.0, 6.412], [-1.263, 2.182, 6.409], [1.257, 2.181, 6.405], [2.513, 0.003, 6.408], [-1.263, 2.181, 7.955], [1.256, 2.182, 7.952], [-0.002, 0.001, 7.959], [-0.004, 4.362, 7.954], [2.515, 2.907, 8.456], [3.772, 0.728, 8.459], [-0.005, 2.909, 8.454], [1.257, 0.729, 8.455], [1.258, 0.721, 9.815], [2.514, 2.902, 9.816], [0.005, 2.905, 9.815], [3.772, 0.734, 9.826], [3.825, 0.702, 13.141], [-1.212, 3.609, 13.141], [1.306, 2.156, 13.141], [0.466, 0.7, 14.536], [0.466, 3.607, 14.535], [2.984, 2.154, 14.535], [-1.212, 3.608, 15.258], [1.305, 2.154, 15.258], [3.823, 0.701, 15.258], [0.466, 3.607, 16.776], [0.466, 0.7, 16.776], [2.983, 2.154, 16.776], [1.304, 2.153, 18.282], [-1.213, 3.606, 18.282], [3.822, 0.699, 18.282], [0.466, 3.607, 19.006], [0.466, 0.7, 19.006], [2.983, 2.154, 19.006], [1.304, 2.153, 20.513], [-1.214, 3.606, 20.513], [3.822, 0.699, 20.513]]}}], "notes_on_the_results": {"notes": ["the search could add or remove atoms at the chemical potentials given, as if from a reservoir, and the interface energy includes what that gained; had the two crystals been their only source, with pure elements left over, the same cells would give −0.84 J/m², or less if those elements reacted in turn"]}, "run_times": ["structure search with the learned potential PET-MAD (110 atoms): 1,303 s on 16 vCPUs (AMD EPYC).", "r²SCAN relaxation in our DFT code (110 atoms): 393 s on 16 vCPUs (AMD EPYC).", "r²SCAN single point in our DFT code (110 atoms): 204 s on 16 vCPUs (AMD EPYC)."]}